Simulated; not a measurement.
{"material": "amorphous Zr₀.₉Hf₀.₁O₂ on SiGe", "family": "amorphous insulators on silicon, germanium and other cubic channels", "design": {"channel": "SiGe", "host": "Zr", "guest": "Hf", "share": 0.1, "nitrogen": 0}, "what": "one cell of amorphous Zr₀.₉Hf₀.₁O₂", "formula": "Hf3Zr30O66", "method": "Quenched from the melt with the learned potential PET-MAD, which also gave the vibrations, and relaxed with its cell in r²SCAN (our DFT code). The gap with vibrations is from one snapshot, so its difference from the gap at rest is noisy. A gap is at Γ. It passes over one filled level for every 20 anions, and up to as many empty ones that are spread over fewer than ten atoms. The optical permittivity is from r²SCAN in VASP.", "check_against_measurements": {"summary": "This method failed its check, against internal photoemission from one group on 12 channels and photoemission from seven groups on silicon. Between channels, a change in the insulator's conduction edge over the channel's valence edge was 0.68 eV off (root mean square), where 0.5 was allowed and predicting no change gives 0.70. A change of insulator was 0.69 eV off for electrons, against 0.64, and 0.87 for holes, against 0.92. Without silica, both were about twice as far off as predicting no change. Against internal photoemission, the conduction edges of insulators other than silica lay 0.5 eV too low on silicon, on average, and 0.5 eV too high on germanium. Barriers for holes were 0.7 eV too high on average, and Al₂O₃'s and HfO₂'s on silicon 0.9 to 2.3 eV too high. Nine of the alloy channels weren't compared, SiGe among them. The channel's gap, which the barrier for electrons subtracts, is unchecked, as are the density, the permittivity and the bonds.", "properties": {}}, "caveats": ["By our own rule, a cell is partly crystallised if its cations' strongest Bragg peak is over half a perfect crystal's. Glassy ones have 0.15 to 0.4 of it, and some lie between.", "The hybrid's gaps of these glasses can miss those of real films by about 2 eV either way. Silica's is 9.9 eV against a measured 8.9 (Afanas'ev and Stesmans, 2000)."], "quench_ps": 13.8, "partly_crystallised": false, "density_g_cm3": 5.752, "optical_permittivity_zz": 4.521, "gap_ev": {"r2scan": 4.238, "hse06": 5.326, "dielectric_dependent_pbe0": 5.816, "dielectric_dependent_pbe0_with_vibrations": 5.634}, "cations": {"Hf": {"anions_around": 7.0, "median_bond_angstrom": 2.123}, "Zr": {"anions_around": 6.633, "median_bond_angstrom": 2.13}}, "largest_force_left_ev_angstrom": 0.032, "structure_from_learned_potential": {"lattice_angstrom": [[10.749, 0.0, 0.0], [0.0, 10.749, 0.0], [0.0, 0.0, 10.749]], "sites_fractional": [["Hf", 0.9738, 0.8741, 0.0662], ["Zr", 0.5171, 0.4067, 0.2929], ["Hf", 0.7885, 0.1064, 0.9598], ["Zr", 0.3307, 0.6249, 0.4053], ["Zr", 0.6598, 0.5235, 0.6785], ["O", 0.6768, 0.757, 0.8982], ["O", 0.5548, 0.7559, 0.1177], ["Zr", 0.0614, 0.6065, 0.9792], ["O", 0.4166, 0.7693, 0.9248], ["O", 0.7005, 0.2398, 0.8513], ["O", 0.491, 0.9689, 0.2923], ["O", 0.783, 0.1454, 0.5684], ["O", 0.1098, 0.6323, 0.7737], ["Zr", 0.153, 0.2955, 0.8893], ["O", 0.2083, 0.1399, 0.796], ["O", 0.6733, 0.4784, 0.873], ["O", 0.2772, 0.0694, 0.2339], ["O", 0.4868, 0.2351, 0.0153], ["Zr", 0.3563, 0.6655, 0.0763], ["O", 0.1667, 0.5535, 0.3324], ["O", 0.0257, 0.4454, 0.1456], ["O", 0.1135, 0.9911, 0.976], ["Zr", 0.6591, 0.8731, 0.2351], ["O", 0.829, 0.6462, 0.6986], ["Zr", 0.0115, 0.4975, 0.6738], ["O", 0.8007, 0.2765, 0.0702], ["Zr", 0.6295, 0.1548, 0.6894], ["Zr", 0.0965, 0.1135, 0.2024], ["O", 0.0843, 0.916, 0.2287], ["O", 0.3118, 0.3825, 0.8478], ["O", 0.9128, 0.0703, 0.1183], ["O", 0.0103, 0.6429, 0.5451], ["O", 0.1977, 0.7522, 0.9907], ["O", 0.5249, 0.0287, 0.5874], ["O", 0.142, 0.2688, 0.3173], ["Zr", 0.3361, 0.4165, 0.6433], ["Zr", 0.8968, 0.9991, 0.4973], ["O", 0.6799, 0.0013, 0.8226], ["O", 0.7442, 0.5165, 0.5016], ["O", 0.2285, 0.5224, 0.0443], ["Zr", 0.1186, 0.2384, 0.5015], ["O", 0.9342, 0.8342, 0.4168], ["O", 0.3008, 0.251, 0.5511], ["O", 0.9681, 0.1207, 0.3614], ["Zr", 0.8176, 0.8154, 0.785], ["Zr", 0.1404, 0.7559, 0.6361], ["Zr", 0.8364, 0.377, 0.9077], ["O", 0.4869, 0.5279, 0.006], ["Zr", 0.8223, 0.693, 0.4983], ["O", 0.9472, 0.7486, 0.9156], ["O", 0.4845, 0.487, 0.7282], ["Zr", 0.4539, 0.1308, 0.1682], ["O", 0.4206, 0.7886, 0.4538], ["O", 0.295, 0.7567, 0.2385], ["O", 0.4069, 0.9858, 0.042], ["O", 0.4611, 0.2257, 0.7359], ["O", 0.5989, 0.2262, 0.2669], ["Zr", 0.8588, 0.4769, 0.2145], ["Zr", 0.8075, 0.331, 0.5201], ["O", 0.0296, 0.1053, 0.6035], ["O", 0.6566, 0.0349, 0.0875], ["O", 0.3756, 0.3039, 0.2273], ["O", 0.6394, 0.3325, 0.6087], ["O", 0.6599, 0.5067, 0.1998], ["O", 0.1616, 0.2488, 0.0703], ["Zr", 0.783, 0.159, 0.2439], ["Zr", 0.6537, 0.6112, 0.0288], ["Zr", 0.0597, 0.7245, 0.3187], ["O", 0.8945, 0.9646, 0.8943], ["O", 0.2688, 0.0175, 0.4998], ["O", 0.8379, 0.5377, 0.0276], ["O", 0.0204, 0.7002, 0.1385], ["O", 0.9904, 0.3781, 0.5112], ["O", 0.0183, 0.4408, 0.8794], ["O", 0.207, 0.9097, 0.738], ["O", 0.6725, 0.7668, 0.3898], ["O", 0.8459, 0.4053, 0.708], ["O", 0.2632, 0.5846, 0.5847], ["Zr", 0.5753, 0.8491, 0.5346], ["Zr", 0.3446, 0.0771, 0.6605], ["Hf", 0.3118, 0.9184, 0.3453], ["Zr", 0.4973, 0.3648, 0.8925], ["O", 0.8049, 0.8289, 0.1335], ["O", 0.4419, 0.4669, 0.4579], ["O", 0.3904, 0.5391, 0.2357], ["O", 0.7646, 0.8763, 0.5939], ["O", 0.1448, 0.364, 0.6807], ["O", 0.8163, 0.3262, 0.3282], ["Zr", 0.5509, 0.9058, 0.9378], ["Zr", 0.2088, 0.4129, 0.203], ["O", 0.7496, 0.0092, 0.3487], ["Zr", 0.2779, 0.9098, 0.9209], ["O", 0.5989, 0.6986, 0.6319], ["Zr", 0.0447, 0.0323, 0.7865], ["O", 0.4289, 0.9711, 0.8036], ["O", 0.9571, 0.1985, 0.8676], ["O", 0.1901, 0.7839, 0.45], ["O", 0.9828, 0.8795, 0.6742], ["O", 0.8954, 0.6133, 0.3312]]}, "structure_after_r2scan": {"lattice_angstrom": [[11.066, 0.134, 0.083], [0.134, 10.616, 0.005], [0.083, 0.005, 10.639]], "sites_fractional": [["Hf", 0.9655, 0.8749, 0.0649], ["Zr", 0.5147, 0.4052, 0.2936], ["Hf", 0.7711, 0.0951, 0.9672], ["Zr", 0.3319, 0.6321, 0.4001], ["Zr", 0.6646, 0.5236, 0.6852], ["O", 0.6781, 0.7485, 0.8962], ["O", 0.5556, 0.7587, 0.1126], ["Zr", 0.0716, 0.6166, 0.9666], ["O", 0.4123, 0.766, 0.9257], ["O", 0.7293, 0.2258, 0.8394], ["O", 0.4875, 0.9719, 0.2913], ["O", 0.7855, 0.1445, 0.5643], ["O", 0.1097, 0.6334, 0.7689], ["Zr", 0.1542, 0.2958, 0.888], ["O", 0.2138, 0.1372, 0.7913], ["O", 0.6725, 0.4655, 0.8773], ["O", 0.2699, 0.0628, 0.2296], ["O", 0.4997, 0.2369, 0.0165], ["Zr", 0.353, 0.6609, 0.0786], ["O", 0.1726, 0.5559, 0.3305], ["O", 0.0149, 0.416, 0.1709], ["O", 0.1082, 0.9896, 0.9761], ["Zr", 0.6564, 0.8726, 0.2325], ["O", 0.8347, 0.6488, 0.6964], ["Zr", 0.0082, 0.5011, 0.672], ["O", 0.7911, 0.2671, 0.0686], ["Zr", 0.6381, 0.1528, 0.6881], ["Zr", 0.0911, 0.1068, 0.2003], ["O", 0.0732, 0.9133, 0.2231], ["O", 0.3128, 0.3853, 0.8452], ["O", 0.9023, 0.0653, 0.1144], ["O", 0.0129, 0.645, 0.5395], ["O", 0.2011, 0.7508, 0.9875], ["O", 0.5318, 0.0339, 0.5827], ["O", 0.1453, 0.2535, 0.3301], ["Zr", 0.3396, 0.4334, 0.6433], ["Zr", 0.8982, 0.0006, 0.4957], ["O", 0.6714, 0.9908, 0.8237], ["O", 0.7505, 0.518, 0.5067], ["O", 0.2216, 0.5187, 0.0551], ["Zr", 0.135, 0.2396, 0.5173], ["O", 0.9314, 0.8352, 0.4117], ["O", 0.3145, 0.2614, 0.5608], ["O", 0.9526, 0.1177, 0.349], ["Zr", 0.8134, 0.8202, 0.7839], ["Zr", 0.1374, 0.7604, 0.6303], ["Zr", 0.8447, 0.3689, 0.9097], ["O", 0.4846, 0.5286, 0.0066], ["Zr", 0.8233, 0.6956, 0.498], ["O", 0.9457, 0.7518, 0.9121], ["O", 0.489, 0.4907, 0.7267], ["Zr", 0.4497, 0.1319, 0.1666], ["O", 0.4209, 0.7921, 0.4609], ["O", 0.301, 0.7654, 0.2371], ["O", 0.4031, 0.9935, 0.0325], ["O", 0.4751, 0.2208, 0.7461], ["O", 0.5931, 0.2244, 0.2654], ["Zr", 0.8531, 0.4774, 0.2186], ["Zr", 0.8168, 0.3316, 0.5251], ["O", 0.0298, 0.1093, 0.5988], ["O", 0.6424, 0.0252, 0.0862], ["O", 0.3712, 0.3066, 0.2286], ["O", 0.6495, 0.3346, 0.6156], ["O", 0.6562, 0.5038, 0.2027], ["O", 0.1634, 0.2448, 0.0706], ["Zr", 0.7796, 0.1595, 0.2487], ["Zr", 0.6513, 0.6032, 0.0294], ["Zr", 0.0579, 0.7243, 0.3171], ["O", 0.8908, 0.9731, 0.8861], ["O", 0.2693, 0.0334, 0.5052], ["O", 0.8325, 0.5305, 0.0314], ["O", 0.0197, 0.6962, 0.1344], ["O", 0.9935, 0.3756, 0.5144], ["O", 0.0204, 0.4458, 0.8836], ["O", 0.1956, 0.9011, 0.7435], ["O", 0.6717, 0.7641, 0.3901], ["O", 0.8506, 0.408, 0.7131], ["O", 0.2666, 0.6007, 0.5847], ["Zr", 0.5758, 0.8483, 0.5352], ["Zr", 0.3602, 0.087, 0.6614], ["Hf", 0.316, 0.925, 0.3513], ["Zr", 0.4905, 0.3696, 0.8929], ["O", 0.8008, 0.8283, 0.1294], ["O", 0.4383, 0.4701, 0.4606], ["O", 0.4036, 0.5498, 0.2374], ["O", 0.7641, 0.8782, 0.5916], ["O", 0.1501, 0.3741, 0.6777], ["O", 0.8043, 0.3281, 0.334], ["Zr", 0.5437, 0.8959, 0.937], ["Zr", 0.1948, 0.4016, 0.209], ["O", 0.7414, 0.0061, 0.3466], ["Zr", 0.2761, 0.9114, 0.9183], ["O", 0.6064, 0.7016, 0.6383], ["Zr", 0.0457, 0.0343, 0.7852], ["O", 0.4236, 0.9583, 0.7929], ["O", 0.9818, 0.2088, 0.8628], ["O", 0.1881, 0.7938, 0.443], ["O", 0.9787, 0.8855, 0.6678], ["O", 0.8975, 0.6151, 0.3305]]}, "run_times": ["r²SCAN and HSE06 on the channel's crystal in our DFT code (8 atoms): 40 s on 16 vCPUs (AMD EPYC).", "melt, quench and vibrations of the glass with PET-MAD, 6 runs (99 atoms): 2,124 to 2,845 s each on 4 vCPUs (AMD EPYC).", "r²SCAN relaxation of the glass in our DFT code, 6 runs (99 atoms): 138 to 307 s each on 16 vCPUs (AMD EPYC).", "levels of the glass in our DFT code, once with HSE06 and twice with dielectric-dependent PBE0, 6 runs (99 atoms): 221 to 571 s each on 16 vCPUs (AMD EPYC, Intel Xeon).", "melt and quench of the insulator on the channel with PET-MAD, 10 runs (221 atoms): 584 to 1,356 s each on 16 vCPUs (AMD EPYC, Intel Xeon).", "r²SCAN relaxation of the stack in our DFT code, 10 runs (221 atoms): 217 to 751 s each on 16 vCPUs (AMD EPYC, Intel Xeon)."]}